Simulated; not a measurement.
{"formula": "Fr2MnF5", "space_group": "P4/mmm", "property": "electric field gradients and quadrupole couplings", "method": {"name": "r²SCAN+U (U = 1.7 eV on Mn)", "program": "dft", "known_error": "In our tests on 74 crystals, none a known magnet or with a U, 83 quadrupole couplings lay typically 10% from the measured ones, but small ones can be far off, and in four salts with nearly degenerate d orbitals Fe's Mössbauer splittings were mostly 1.6 to 3 times too large."}, "notes": ["The gradients are for atoms at rest. Vzz is the tensor's principal value of largest size. A coupling is the size of eQVzz/h, for the isotope's tabulated quadrupole moment Q (Stone, IAEA, INDC(NDS)-0833, 2021). A site's number counts its element's sites in the structure's order.", "We haven't compared a gradient at Fr with measurement, so the known error doesn't cover it.", "The gradients are those of the magnetic state, whose order, uneven filling of the orbitals or slight distortion can give a site a gradient or an asymmetry that the structure's symmetry forbids. Where it makes a site's atoms differ, the largest is given. An NQR line leaves out the hyperfine field of that order, which would split it.", "The values leave out spin–orbit coupling.", "The remaining notes are on the crystal's structure and ground state.", "Nearly all the compounds of Fr from which the hull is built are copies of like elements' compounds, so a missing competing phase is likelier than usual.", "In our tests on five chlorides and bromides, the gap in r²SCAN with a U was up to 1.5 eV too narrow. We have tested no fluoride, whose gap may be several eV too narrow.", "r²SCAN+U can choose the wrong magnetic order, or give one to a crystal that really has none."], "caution": "The crystal's structure or ground state is in some doubt; see the notes after the results.", "values": {"sites": {"Fr": {"Vzz_1e21_V_per_m2": 28.3, "asymmetry": 0.46}, "Mn": {"Vzz_1e21_V_per_m2": -5.14, "asymmetry": 0.0, "Vzz_axis": "along c", "isotope": "55Mn", "quadrupole_coupling_size_MHz": 41.0, "highest_NQR_line_MHz": 12.3}, "F1": {"Vzz_1e21_V_per_m2": 7.24, "asymmetry": 0.0}, "F2": {"Vzz_1e21_V_per_m2": 9.54, "asymmetry": 0.09}}}, "structure": {"cell": {"a": 6.544, "c": 4.307}, "sites": [["Fr", "2e", 0, 0.5, 0.5], ["Mn", "1a", 0, 0, 0], ["F", "1b", 0, 0, 0.5], ["F", "4j", 0.2017, 0.2017, 0]], "relaxed_in": "r²SCAN+U (U = 1.7 eV on Mn)", "starting_structure": "a guess, made by putting other elements into another crystal's structure, with its cell estimated from like compounds, by learned potentials and a fit to DFT's volumes"}, "ground_state": {"method": "r²SCAN+U", "program": "dft", "energy_above_hull_meV_per_atom": 0, "magnetic_order": "antiferromagnetic"}, "notes_on_the_results": {"notes": ["By Löwdin's projections, Mn's d orbitals hold 4.88 electrons, and dxy + dx²−y² − (dxz + dyz)/2 − dz² is −0.52, with z along the axis of Vzz. These counts move charge from anions to cations, so they compare only between sites with like neighbours, and to about 0.03 electron. A positive imbalance makes Vzz more positive, but uneven p orbitals, which aren't counted, often outweigh it.", "The remaining notes are on the crystal's structure and ground state.", "The electrons with a U may settle in several states, and this is the lowest that a search found in this cell."]}, "run_times": {"this_property": ["r²SCAN+U single point with electric field gradients (16 atoms, 96 k-points, spin-polarised): 27 s on 4 vCPUs (Intel Xeon).", "r²SCAN+U single point (16 atoms, 96 k-points, spin-polarised): 42 s on 4 vCPUs (Intel Xeon).", "Together these used 4.6 vCPU-minutes."]}}